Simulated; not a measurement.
{"formula": "PtSe2Cl2", "space_group": "C2/m", "property": "band gap", "method": {"name": "HSE06, without phonons or spin–orbit coupling, but for the values that name the coupling", "program": "dft", "known_error": "We have no test on such crystals, and in our tests on nine compounds of Pd, Pt or Ir without moments, none an oxide, fluoride or chloride, HSE06 missed the measured gap by 0.3 eV on average, either way."}, "notes": ["HSE06's band edges were sought on its k-mesh, at points where the ground state's bands lie at or near their edges, and where its own levels pointed to a narrower gap. So a place that symmetry doesn't fix is usually taken from those bands, and is only rough.", "The change that spin–orbit coupling makes to the gap is from HSE06 made self-consistent with it.", "Coordinates of k are in the reciprocal axes of the conventional cell."], "structure": {"cell": {"a": 13.254, "b": 3.736, "c": 4.639, "beta": 98.43}, "sites": [["Pt", "2a", 0, 0, 0], ["Se", "4i", 0.4365, 0, 0.2892], ["Cl", "4i", 0.1655, 0, 0.253]], "relaxed_in": "r²SCAN+rVV10", "starting_structure": "a calculated one from the Alexandria database"}, "values": {"band_gap_eV": 1.54, "gap_type": "indirect", "valence_top_at": "zone-boundary point k = (0, 0, 0.5)", "conduction_bottom_at": "near k = (0.5, 0.32, −0.07)", "least_direct_gap_eV": 1.72, "least_direct_gap_at": "zone-boundary point k = (0, 0, 0.5)", "band_gap_with_spin_orbit_eV": 1.54, "least_direct_gap_with_spin_orbit_eV": 1.7}, "ground_state": {"method": "r²SCAN+rVV10", "program": "dft", "energy_above_hull_meV_per_atom": 0, "band_gap_eV": 1.12, "band_gap_with_spin_orbit_eV": 1.11, "magnetic_order": "none"}, "run_times": {"this_property": ["HSE06 single point with band energies, 2 runs (5 atoms): 7 s (36 k-points, bands at 3 k-points) and 22 s (144 k-points, bands at 5 k-points) on 16 vCPUs (Intel Xeon).", "HSE06+SOC single point with band energies (5 atoms, 36 k-points, bands at 3 k-points): 35 s on 16 vCPUs (Intel Xeon).", "Together these used 17 vCPU-minutes."]}}